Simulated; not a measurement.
{"series": "A free film of wurtzite (P6₃mc) ZnO with (0001) faces, 2 layers of cations thick, in a 2×2 cell, at its crystal's own lattice", "what_changes": "what cancels the polarisation's bound charge", "about": "These values are gathered from the members' own records, and the series may have further members that aren't given here. A pair of members is compared in the methods that have both. The methods disagree on it if two put it in opposite orders, each by more than any stated margin, and it's otherwise too close to tell if one is within that margin. Signs are counted likewise. A percentage is null where the mean size is within the margin. Agreement between methods doesn't show that they're right.", "quantities": [{"quantity": "the film's gap, in eV", "methods_and_checks": [{"for": ["1 × (O²⁻ added on the polarisation's positive face and O²⁻ taken off on its negative one)"], "about": "Single points, in VASP unless another code is named, on r²SCAN+rVV10 structures that the learned potential PET-MAD searched, at 0 K with static nuclei. One-shot HSE06 is HSE06's energy and levels on r²SCAN+rVV10's orbitals, without self-consistency. The crystals' ionisation energies in HSE06, one-shot or self-consistent, against 9 from photoemission on oxides and GaN: 7% off on average (our mark is 10%), and 3 are too large in size; the changes between them are 71% off (mark 50%), and 24 of 27 go the right way. This missed our marks. A search with twice the effort, from another seed, found a lower form, by over 0.02 J/m², in 3 of 34 films with an ending or moved ions that keep their phase. The largest gain was 0.09 J/m², or 8% of their mean surface energy. The records give the forms so found, but a film with no such start may have missed as much. One-shot gaps are wider than self-consistent ones by 10% in TiO2, 32% in CeO2, and within 5% of them in our other compounds that had both."}, {"for": ["2 × (F⁻ added on the polarisation's positive face and H⁺ added on its negative one)", "2 × (OH⁻ added on the polarisation's positive face and H⁺ added on its negative one)"], "about": "Single points, in VASP unless another code is named, on r²SCAN+rVV10 structures that the learned potential PET-MAD searched, at 0 K with static nuclei. One-shot HSE06 is HSE06's energy and levels on r²SCAN+rVV10's orbitals, without self-consistency. The crystals' ionisation energies in HSE06, one-shot or self-consistent, against 9 from photoemission on oxides and GaN: 7% off on average (our mark is 10%), and 3 are too large in size; the changes between them are 71% off (mark 50%), and 24 of 27 go the right way. This missed our marks. A search with twice the effort, from another seed, found a lower form, by over 0.02 J/m², in 3 of 34 films with an ending or moved ions that keep their phase. The largest gain was 0.09 J/m², or 8% of their mean surface energy. The records give the forms so found, but a film with no such start may have missed as much. With hydrogen on the faces, the levels depend on which of several nearly tied arrangements is lowest. In 33 of our first 94 watered films with several forms, those within 0.1 eV of each other differed by over 0.5 eV in the vacuum's step, and by up to 1.9 eV, or 30% of an ionisation energy. One-shot gaps are wider than self-consistent ones by 10% in TiO2, 32% in CeO2, and within 5% of them in our other compounds that had both."}], "members": [{"member": "1 × (O²⁻ added on the polarisation's positive face and O²⁻ taken off on its negative one)", "note": "It has left its phase, as it was cut. DFT relaxed no start in that phase.", "r²SCAN+rVV10": 1.82, "one-shot HSE06": 3.25, "HSE06": 3.13}, {"member": "2 × (F⁻ added on the polarisation's positive face and H⁺ added on its negative one)", "note": "Its polar shift is only rough, and can be off by up to 40% of the crystal's. It's taken from its middle cations' bonded anions alone, as the film is too thin or too rearranged for their whole cages.", "r²SCAN+rVV10": 2.02, "one-shot HSE06": 3.38, "HSE06": 3.26}, {"member": "2 × (OH⁻ added on the polarisation's positive face and H⁺ added on its negative one)", "note": "Its polar shift is only rough, and can be off by up to 40% of the crystal's. It's taken from its middle cations' bonded anions alone, as the film is too thin or too rearranged for their whole cages.", "r²SCAN+rVV10": 1.85, "one-shot HSE06": 3.18, "HSE06": 3.02}], "agreement": {"margin": 0.05, "all methods": {"on_each_member's_sign": {"agree": 3, "disagree": 0}, "on_each_pair's_order": {"agree": 2, "disagree": 0, "too_close_to_tell": 1}}, "one-shot HSE06 against r²SCAN+rVV10": {"on_each_member's_sign": {"agree": 3, "disagree": 0}, "on_each_pair's_order": {"agree": 2, "disagree": 0, "too_close_to_tell": 1}, "mean_difference": 1.37, "mean_absolute_difference_as_percent_of_the_mean_size": 72.4, "mean_absolute_difference_in_changes_between_members_as_percent_of_their_mean_size": 50.0}, "HSE06 against r²SCAN+rVV10": {"on_each_member's_sign": {"agree": 3, "disagree": 0}, "on_each_pair's_order": {"agree": 2, "disagree": 0, "too_close_to_tell": 1}, "mean_difference": 1.24, "mean_absolute_difference_as_percent_of_the_mean_size": 65.4, "mean_absolute_difference_in_changes_between_members_as_percent_of_their_mean_size": 70.0}}}, {"quantity": "the crystal's ionisation energy through the film's faces, as their mean, in eV", "methods_and_checks": [{"for": ["1 × (O²⁻ added on the polarisation's positive face and O²⁻ taken off on its negative one)"], "about": "Single points, in VASP unless another code is named, on r²SCAN+rVV10 structures that the learned potential PET-MAD searched, at 0 K with static nuclei. One-shot HSE06 is HSE06's energy and levels on r²SCAN+rVV10's orbitals, without self-consistency. The crystals' ionisation energies in HSE06, one-shot or self-consistent, against 9 from photoemission on oxides and GaN: 7% off on average (our mark is 10%), and 3 are too large in size; the changes between them are 71% off (mark 50%), and 24 of 27 go the right way. This missed our marks. A search with twice the effort, from another seed, found a lower form, by over 0.02 J/m², in 3 of 34 films with an ending or moved ions that keep their phase. The largest gain was 0.09 J/m², or 8% of their mean surface energy. The records give the forms so found, but a film with no such start may have missed as much. One-shot gaps are wider than self-consistent ones by 10% in TiO2, 32% in CeO2, and within 5% of them in our other compounds that had both."}, {"for": ["2 × (F⁻ added on the polarisation's positive face and H⁺ added on its negative one)", "2 × (OH⁻ added on the polarisation's positive face and H⁺ added on its negative one)"], "about": "Single points, in VASP unless another code is named, on r²SCAN+rVV10 structures that the learned potential PET-MAD searched, at 0 K with static nuclei. One-shot HSE06 is HSE06's energy and levels on r²SCAN+rVV10's orbitals, without self-consistency. The crystals' ionisation energies in HSE06, one-shot or self-consistent, against 9 from photoemission on oxides and GaN: 7% off on average (our mark is 10%), and 3 are too large in size; the changes between them are 71% off (mark 50%), and 24 of 27 go the right way. This missed our marks. A search with twice the effort, from another seed, found a lower form, by over 0.02 J/m², in 3 of 34 films with an ending or moved ions that keep their phase. The largest gain was 0.09 J/m², or 8% of their mean surface energy. The records give the forms so found, but a film with no such start may have missed as much. With hydrogen on the faces, the levels depend on which of several nearly tied arrangements is lowest. In 33 of our first 94 watered films with several forms, those within 0.1 eV of each other differed by over 0.5 eV in the vacuum's step, and by up to 1.9 eV, or 30% of an ionisation energy. One-shot gaps are wider than self-consistent ones by 10% in TiO2, 32% in CeO2, and within 5% of them in our other compounds that had both."}], "members": [{"member": "1 × (O²⁻ added on the polarisation's positive face and O²⁻ taken off on its negative one)", "note": "It has left its phase, as it was cut. DFT relaxed no start in that phase."}, {"member": "2 × (F⁻ added on the polarisation's positive face and H⁺ added on its negative one)", "note": "Its polar shift is only rough, and can be off by up to 40% of the crystal's. It's taken from its middle cations' bonded anions alone, as the film is too thin or too rearranged for their whole cages.", "r²SCAN+rVV10": 6.0, "one-shot HSE06": 7.06, "HSE06": 6.86}, {"member": "2 × (OH⁻ added on the polarisation's positive face and H⁺ added on its negative one)", "note": "Its polar shift is only rough, and can be off by up to 40% of the crystal's. It's taken from its middle cations' bonded anions alone, as the film is too thin or too rearranged for their whole cages.", "r²SCAN+rVV10": 4.74, "one-shot HSE06": 5.8, "HSE06": 5.57}], "agreement": {"margin": 0.05, "all methods": {"on_each_member's_sign": {"agree": 2, "disagree": 0}, "on_each_pair's_order": {"agree": 1, "disagree": 0}}, "one-shot HSE06 against r²SCAN+rVV10": {"on_each_member's_sign": {"agree": 2, "disagree": 0}, "on_each_pair's_order": {"agree": 1, "disagree": 0}, "mean_difference": 1.06, "mean_absolute_difference_as_percent_of_the_mean_size": 19.7, "mean_absolute_difference_in_changes_between_members_as_percent_of_their_mean_size": 0.0}, "HSE06 against r²SCAN+rVV10": {"on_each_member's_sign": {"agree": 2, "disagree": 0}, "on_each_pair's_order": {"agree": 1, "disagree": 0}, "mean_difference": 0.845, "mean_absolute_difference_as_percent_of_the_mean_size": 15.7, "mean_absolute_difference_in_changes_between_members_as_percent_of_their_mean_size": 2.4}}}, {"quantity": "the mean surface stress, in N/m", "methods_and_checks": ["Single points, in VASP unless another code is named, on r²SCAN+rVV10 structures that the learned potential PET-MAD searched, at 0 K with static nuclei. One-shot HSE06 is HSE06's energy and levels on r²SCAN+rVV10's orbitals, without self-consistency. It hasn't been checked against measurements. A search with twice the effort, from another seed, found a lower form, by over 0.02 J/m², in 3 of 34 films with an ending or moved ions that keep their phase. The largest gain was 0.09 J/m², or 8% of their mean surface energy. The records give the forms so found, but a film with no such start may have missed as much."], "members": [{"member": "1 × (O²⁻ added on the polarisation's positive face and O²⁻ taken off on its negative one)", "note": "It has left its phase, as it was cut. DFT relaxed no start in that phase."}, {"member": "2 × (F⁻ added on the polarisation's positive face and H⁺ added on its negative one)", "note": "Its polar shift is only rough, and can be off by up to 40% of the crystal's. It's taken from its middle cations' bonded anions alone, as the film is too thin or too rearranged for their whole cages.", "r²SCAN+rVV10": 0.79}, {"member": "2 × (OH⁻ added on the polarisation's positive face and H⁺ added on its negative one)", "note": "Its polar shift is only rough, and can be off by up to 40% of the crystal's. It's taken from its middle cations' bonded anions alone, as the film is too thin or too rearranged for their whole cages.", "r²SCAN+rVV10": 0.89}]}, {"quantity": "the vacuum's level beside the polarisation's negative face, over that beside its positive one, in eV", "methods_and_checks": [{"for": ["1 × (O²⁻ added on the polarisation's positive face and O²⁻ taken off on its negative one)"], "about": "Single points, in VASP unless another code is named, on r²SCAN+rVV10 structures that the learned potential PET-MAD searched, at 0 K with static nuclei. One-shot HSE06 is HSE06's energy and levels on r²SCAN+rVV10's orbitals, without self-consistency. It hasn't been checked against measurements. A search with twice the effort, from another seed, found a lower form, by over 0.02 J/m², in 3 of 34 films with an ending or moved ions that keep their phase. The largest gain was 0.09 J/m², or 8% of their mean surface energy. The records give the forms so found, but a film with no such start may have missed as much."}, {"for": ["2 × (F⁻ added on the polarisation's positive face and H⁺ added on its negative one)", "2 × (OH⁻ added on the polarisation's positive face and H⁺ added on its negative one)"], "about": "Single points, in VASP unless another code is named, on r²SCAN+rVV10 structures that the learned potential PET-MAD searched, at 0 K with static nuclei. One-shot HSE06 is HSE06's energy and levels on r²SCAN+rVV10's orbitals, without self-consistency. It hasn't been checked against measurements. A search with twice the effort, from another seed, found a lower form, by over 0.02 J/m², in 3 of 34 films with an ending or moved ions that keep their phase. The largest gain was 0.09 J/m², or 8% of their mean surface energy. The records give the forms so found, but a film with no such start may have missed as much. With hydrogen on the faces, the levels depend on which of several nearly tied arrangements is lowest. In 33 of our first 94 watered films with several forms, those within 0.1 eV of each other differed by over 0.5 eV in the vacuum's step, and by up to 1.9 eV, or 30% of an ionisation energy."}], "members": [{"member": "1 × (O²⁻ added on the polarisation's positive face and O²⁻ taken off on its negative one)", "note": "It has left its phase, as it was cut. DFT relaxed no start in that phase.", "r²SCAN+rVV10": 0.0, "r²SCAN": 0.0, "PBEsol": 0.0, "LDA": 0.0}, {"member": "2 × (F⁻ added on the polarisation's positive face and H⁺ added on its negative one)", "note": "Its polar shift is only rough, and can be off by up to 40% of the crystal's. It's taken from its middle cations' bonded anions alone, as the film is too thin or too rearranged for their whole cages.", "r²SCAN+rVV10": -1.64, "r²SCAN": -1.64, "PBEsol": -1.71, "LDA": -1.77}, {"member": "2 × (OH⁻ added on the polarisation's positive face and H⁺ added on its negative one)", "note": "Its polar shift is only rough, and can be off by up to 40% of the crystal's. It's taken from its middle cations' bonded anions alone, as the film is too thin or too rearranged for their whole cages.", "r²SCAN+rVV10": 0.98, "r²SCAN": 0.99, "PBEsol": 0.88, "LDA": 0.91}], "agreement": {"margin": 0.05, "all methods": {"on_each_member's_sign": {"agree": 2, "disagree": 0, "too_close_to_tell": 1}, "on_each_pair's_order": {"agree": 3, "disagree": 0}}, "r²SCAN against r²SCAN+rVV10": {"on_each_member's_sign": {"agree": 2, "disagree": 0, "too_close_to_tell": 1}, "on_each_pair's_order": {"agree": 3, "disagree": 0}, "mean_difference": 0.00333, "mean_absolute_difference_as_percent_of_the_mean_size": 0.4, "mean_absolute_difference_in_changes_between_members_as_percent_of_their_mean_size": 0.4}, "PBEsol against r²SCAN+rVV10": {"on_each_member's_sign": {"agree": 2, "disagree": 0, "too_close_to_tell": 1}, "on_each_pair's_order": {"agree": 3, "disagree": 0}, "mean_difference": -0.0567, "mean_absolute_difference_as_percent_of_the_mean_size": 6.5, "mean_absolute_difference_in_changes_between_members_as_percent_of_their_mean_size": 3.8}, "LDA against r²SCAN+rVV10": {"on_each_member's_sign": {"agree": 2, "disagree": 0, "too_close_to_tell": 1}, "on_each_pair's_order": {"agree": 3, "disagree": 0}, "mean_difference": -0.0667, "mean_absolute_difference_as_percent_of_the_mean_size": 7.6, "mean_absolute_difference_in_changes_between_members_as_percent_of_their_mean_size": 5.0}}}, {"quantity": "the polar shift in the film's middle, as a percentage of the crystal's", "methods_and_checks": [{"for": ["1 × (O²⁻ added on the polarisation's positive face and O²⁻ taken off on its negative one)"], "about": "Single points, in VASP unless another code is named, on r²SCAN+rVV10 structures that the learned potential PET-MAD searched, at 0 K with static nuclei. One-shot HSE06 is HSE06's energy and levels on r²SCAN+rVV10's orbitals, without self-consistency. It hasn't been checked against measurements. A search with twice the effort, from another seed, found a lower form, by over 0.02 J/m², in 3 of 34 films with an ending or moved ions that keep their phase. The largest gain was 0.09 J/m², or 8% of their mean surface energy. The records give the forms so found, but a film with no such start may have missed as much."}, {"for": ["2 × (F⁻ added on the polarisation's positive face and H⁺ added on its negative one)", "2 × (OH⁻ added on the polarisation's positive face and H⁺ added on its negative one)"], "about": "Single points, in VASP unless another code is named, on r²SCAN+rVV10 structures that the learned potential PET-MAD searched, at 0 K with static nuclei. One-shot HSE06 is HSE06's energy and levels on r²SCAN+rVV10's orbitals, without self-consistency. It hasn't been checked against measurements. A search with twice the effort, from another seed, found a lower form, by over 0.02 J/m², in 3 of 34 films with an ending or moved ions that keep their phase. The largest gain was 0.09 J/m², or 8% of their mean surface energy. The records give the forms so found, but a film with no such start may have missed as much. With hydrogen on the faces, the levels depend on which of several nearly tied arrangements is lowest. In 33 of our first 94 watered films with several forms, those within 0.1 eV of each other differed by over 0.5 eV in the vacuum's step, and by up to 1.9 eV, or 30% of an ionisation energy."}], "members": [{"member": "1 × (O²⁻ added on the polarisation's positive face and O²⁻ taken off on its negative one)", "note": "It has left its phase, as it was cut. DFT relaxed no start in that phase."}, {"member": "2 × (F⁻ added on the polarisation's positive face and H⁺ added on its negative one)", "note": "Its polar shift is only rough, and can be off by up to 40% of the crystal's. It's taken from its middle cations' bonded anions alone, as the film is too thin or too rearranged for their whole cages."}, {"member": "2 × (OH⁻ added on the polarisation's positive face and H⁺ added on its negative one)", "note": "Its polar shift is only rough, and can be off by up to 40% of the crystal's. It's taken from its middle cations' bonded anions alone, as the film is too thin or too rearranged for their whole cages."}]}]}